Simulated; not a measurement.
{"formula": "MnTiV4O12", "space_group": "C2", "property": "Bader charges", "method": {"name": "r²SCAN+U (U = 1.7 eV on Mn, 1.4 eV on Ti and 1 eV on V), with Bader's analysis of the density", "program": "our DFT code", "known_error": "In our tests on over 100 crystals, our DFT code's and VASP's mean charges of an element differed by 0.01 e in the median, and by about 0.3 e at most, in perchlorates, where our DFT code's match a calculation with all the electrons."}, "notes": ["Sites are numbered by element in the order of the structure's list, and are given only where an element's atoms differ by 0.05 e or more.", "A Bader charge is not an oxidation state: in a salt it's usually smaller, and in an alloy it also counts how the atoms share the space.", "Our own script averages the atoms' charges, and gives any maximum of the density on a bond between two like atoms of a non-metal or metalloid to those atoms.", "The remaining notes are on the crystal's structure and ground state.", "In our tests on oxides, the gap in r²SCAN with a U missed measured ones by 0.5 eV on average, and was about as often too wide as too narrow.", "r²SCAN+U can choose the wrong magnetic order, or give one to a crystal that really has none."], "caution": "The crystal's structure or ground state is in some doubt; see the notes after the results.", "values": {"mean_charges_e": {"Mn": 1.61, "Ti": 2.43, "V": 2.26, "O": -1.09}, "charges_of_unlike_sites_e": {"V1": 2.31, "V2": 2.21, "O1": -1.17, "O2": -1.13, "O3": -1.05, "O4": -1.03, "O5": -1.01, "O6": -1.14}, "mean_basin_volumes_Å3": {"Mn": 10.8, "Ti": 6.8, "V": 7.7, "O": 16.1}}, "structure": {"cell": {"a": 10.504, "b": 8.954, "c": 5.562, "beta": 107.86}, "sites": [["Mn", "2a", 0, -0.0038, 0], ["Ti", "2b", 0, 0.1739, 0.5], ["V", "4c", 0.2193, 0.6921, 0.0511], ["V", "4c", 0.2197, 0.4872, 0.5696], ["O", "4c", 0.1051, 0.0282, 0.3983], ["O", "4c", 0.1082, 0.1688, 0.8616], ["O", "4c", 0.1272, 0.3317, 0.4704], ["O", "4c", 0.1545, 0.6289, 0.746], ["O", "4c", 0.162, 0.5933, 0.2539], ["O", "4c", 0.1835, 0.879, 0.0763]], "relaxed_in": "r²SCAN+U (U = 1.7 eV on Mn, 1.4 eV on Ti and 1 eV on V)", "starting_structure": "a calculated one from the Alexandria database"}, "ground_state": {"method": "r²SCAN+U", "program": "our DFT code", "energy_above_hull_meV_per_atom": 58, "magnetic_order": "ferromagnetic", "kind_of_order_is_decided_in_this_method": false}, "notes_on_the_results": {"notes": ["The basins leave out 3% of the cell, where the density is under 0.001 electrons per bohr³.", "The remaining notes are on the crystal's structure and ground state.", "The magnetic order is undecided, since the lowest states are too close to rank with confidence.", "The gap depends on the order: in r²SCAN+U and on the same k-points, another state, with opposed spins and no net moment, has a gap that is 0.27 eV wider."]}, "run_times": {"this_property": ["Our DFT code, r²SCAN+U single point with Bader charges (18 atoms, 168 k-points, spin-polarised): 57 s on 16 vCPUs (AMD EPYC)."]}}